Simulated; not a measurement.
{"formula": "FeNi3", "space_group": "Pm-3m", "property": "lattice thermal conductivity", "of": {"temperature_K": 300}, "method": {"name": "the phonons' Boltzmann equation with three-phonon, four-phonon and isotope scattering but none by electrons or spins, and wave-like tunnelling between branches, on forces from r²SCAN", "program": "The DFT code, phono3py 4.13 and FourPhonon 1.3, with our own scripts for the force constants", "known_error": "In our test on six metals, against the lattice's part in published calculations that have the electrons' scattering, three came within 15% and three were about 2 to 4 times too high, and four carbides and nitrides that we checked for their high values were 4 to 9 times too high."}, "notes": ["The conductivity is a mean over directions, for the perfect lattice as it is at 0 K, whether or not that survives to this temperature.", "The force constants were fitted to the forces in 72 randomly displaced supercells, without the long-range forces of Born charges, which need a gap.", "The forces are those of its ferromagnetic order at 0 K. Heat that the spins carry is left out, and so is their scattering of phonons.", "In r²SCAN the crystal has no gap, or one of under 0.1 eV. Heat that electrons carry, which is most of a good metal's, is left out, and so is their scattering of phonons. In our test, InAs, InSb and black phosphorus, whose calculated gaps are under 0.1 eV, came within 13% of their measured conductivities. Cu, TiC and θ-TaN came within 15% of the lattice's part in published calculations that have that scattering, but W was 4 times as high. Al was about 2 to 3.5 times as high as published even without it.", "The strongest bonds set the cubic forces' share, which says little of a loosely held atom.", "The carriers' medians are weighted by the heat that each mode carries, and that of the free path needn't be the product of the other two. These medians follow whichever modes still carry the heat, so more scattering can raise them.", "Branches are counted from the lowest at each wavevector.", "The phonons' mesh has 3,375 wavevectors, and a listed mode's share of the heat is that of all its equivalent wavevectors together. The modes nearest Γ also stand for the longer waves that the mesh misses, so their shares, and those of the lowest frequencies, depend on the mesh.", "Tunnelling between branches is in the conductivity, and is left out of the shares of the heat and of the medians. Tunnelling isn't calculated again for any figure in grains, with one isotope or without four-phonon scattering.", "The grains' walls are taken to scatter every phonon.", "The heat capacity and the diffusivity too are the vibrations' alone.", "The supercells' electrons are smeared by 0.2 eV, which weakens any anomaly that comes from the Fermi surface.", "Wavevectors q are in the reciprocal axes of the conventional cell.", "The remaining notes are on the crystal's structure and ground state.", "r²SCAN can give a metal moments that are too large, or that the real one lacks, and can choose the wrong order."], "values": {"conductivity_W_per_m_K": 31, "isotopically_pure_conductivity_W_per_m_K": 36, "conductivity_in_100_nm_grains_W_per_m_K": 23, "lattice_thermal_diffusivity_mm2_per_s": 8.8, "isochoric_heat_capacity_MJ_per_m3_K": 3.49, "heat_carriers": {"median_free_path_nm": 19, "median_speed_km_per_s": 2.6, "median_lifetime_ps": 7.3, "percent_of_heat_capacity_that_carries_half_the_heat": 12}, "frequency_below_which_heat_is_carried_cm-1": {"50%": 164, "90%": 226}, "percent_of_heat_by_frequency_cm-1": {"0 to 50": 10, "50 to 75": 5, "75 to 100": 5, "100 to 125": 8, "125 to 150": 13, "150 to 175": 18, "175 to 200": 19, "200 to 225": 11, "225 to 250": 6, "over 250": 4}, "percent_of_heat_by_branch": {"1": 17, "2": 17, "3": 27, "4": 8, "5": 6, "6": 6, "7 to 12": 20}, "modes_that_carry_the_most_heat": [{"branch": 3, "at": "q = (1/15, 0, 0)", "equivalent_wavevectors": 6, "frequency_cm-1": 36, "speed_km_per_s": 5.7, "lifetime_ps": 140, "percent_of_heat": 4.6}, {"branch": 3, "at": "q = (1/15, 1/15, 0)", "equivalent_wavevectors": 12, "frequency_cm-1": 57, "speed_km_per_s": 6.3, "lifetime_ps": 20, "percent_of_heat": 1.4}, {"branch": 3, "at": "q = (4/15, 2/15, 1/15)", "equivalent_wavevectors": 48, "frequency_cm-1": 168, "speed_km_per_s": 4.8, "lifetime_ps": 8.9, "percent_of_heat": 1.1}, {"branch": 3, "at": "q = (1/5, 2/15, 1/15)", "equivalent_wavevectors": 48, "frequency_cm-1": 144, "speed_km_per_s": 5.4, "lifetime_ps": 6.9, "percent_of_heat": 1.1}, {"branch": 3, "at": "q = (2/15, 1/15, 0)", "equivalent_wavevectors": 24, "frequency_cm-1": 87, "speed_km_per_s": 5.9, "lifetime_ps": 9.2, "percent_of_heat": 0.9}, {"branch": 3, "at": "q = (1/5, 2/15, 2/15)", "equivalent_wavevectors": 24, "frequency_cm-1": 160, "speed_km_per_s": 5.2, "lifetime_ps": 13, "percent_of_heat": 0.9}, {"branch": 1, "at": "q = (2/15, 1/15, 0)", "equivalent_wavevectors": 24, "frequency_cm-1": 44, "speed_km_per_s": 3.9, "lifetime_ps": 22, "percent_of_heat": 0.9}, {"branch": 3, "at": "q = (2/15, 1/15, 1/15)", "equivalent_wavevectors": 24, "frequency_cm-1": 98, "speed_km_per_s": 6.1, "lifetime_ps": 7.4, "percent_of_heat": 0.8}], "heat_capacity_weighted_anharmonic_linewidth_percent_of_frequency": 0.5, "cubic_forces_at_classical_thermal_displacements_percent_of_harmonic": 15, "four_phonon_percent_of_heat_carrying_phonons_scattering": 14, "tunnelling_percent_of_conductivity": 1}, "structure": {"cell": {"a": 3.514}, "sites": [["Fe", "1a", 0, 0, 0], ["Ni", "3c", 0, 0.5, 0.5]], "relaxed_in": "r²SCAN", "starting_structure": "a measured one from the Crystallography Open Database"}, "ground_state": {"method": "r²SCAN", "program": "dft", "energy_above_hull_meV_per_atom": 0, "magnetic_order": "ferromagnetic"}, "notes_on_the_results": {"notes": ["The conductivity would be 24% higher without four-phonon scattering, and 12% lower in the relaxation-time approximation.", "Our own correction for the longest sound waves, which phono3py's mesh samples poorly, gives 4% of the conductivity.", "A separate calculation of its harmonic spectrum, by frozen waves, found no imaginary mode at its own wavevectors."]}, "run_times": {"this_property": ["Drawing of randomly displaced supercells: 1 s on 4 vCPUs (Intel Xeon).", "r²SCAN single point, 76 runs (spin-polarised): from 30 s (16 atoms, 4×4×4 k-mesh) to 27 min (32 atoms, 144 k-points) on 16 vCPUs, summing to 3.3 h.", "phono3py and FourPhonon, phonon Boltzmann transport with three-phonon scattering and randomly sampled four-phonon processes, after a fit of force constants to given forces (4 atoms, 3,375 three-phonon q-points): 93 s on 16 vCPUs (AMD EPYC).", "Together these used 53 vCPU-hours."]}}